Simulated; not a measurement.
{"formula": "Cu13CrGe3S16", "space_group": "P-43n", "property": "relaxed structure and formation energy", "method": {"name": "r²SCAN", "program": "dft", "known_error": "On magnetic metals in our tests, it missed measured formation enthalpies by 0.08 eV per atom and volumes by 2% on average. Its competing phases and elements may have used any of our builds. Put on one zero, their energies agreed within 0.13 meV per atom in nine of ten, but about one magnetic run in fifty ended in another state."}, "notes": ["A learned potential took the relaxation's first steps, and DFT finished it. No distortion of lower symmetry was looked for, except any that an order of spins or orbitals brings, so the crystal may be unstable against one.", "The hull is built from a list of measured and predicted phases of these elements, in the same method. Most of those were relaxed by a learned potential and then loosely by DFT, which in a few left the potential's cell as it was.", "In our tests the cohesive energies of 22 transition metals missed by 0.4 eV per atom on average, and a compound carries its elements' errors in proportion.", "The states at the Fermi level are averaged over about 0.1 eV.", "A label such as Cu1 counts that element's sites, in the structure's order.", "Our list of phases has no other structure of this formula, so none was compared.", "r²SCAN can give a metal moments that are too large, or that the real one lacks, and can choose the wrong order."], "caution": "Some of these results are doubtful; see the notes after them.", "values": {"formation_energy_eV_per_atom": -0.445, "energy_above_hull_meV_per_atom": 1, "cohesive_energy_eV_per_atom": 3.87, "band_gap_eV": 0.0, "states_at_fermi_level_per_eV_per_atom": 0.3, "unenhanced_sommerfeld_coefficient_mJ_per_K2_per_mol_of_atoms": 0.72, "density_g_per_cm3": 4.61, "volume_Å3_per_atom": 17.56, "magnetic_order": "ferromagnetic", "kind_of_order_is_decided_in_this_method": false, "net_moment_μB_per_formula_unit": 0.65, "dimensions_of_bonding": 3, "is_polar": false, "nearest_neighbours_Å": {"Cr–S": 2.19, "Ge–S": 2.25, "Cu–S": 2.26}, "neighbours": {"Cu1 and Cu2": "4 S at 2.26 to 2.34 Å [CuS₄ tetrahedron]", "Cu3": "4 S (2 at 2.28 and 2 at 2.29 Å) and 1 Cr at 2.69 Å [CuS₄ tetrahedron, angles 103 to 112°]", "Cr": "4 S at 2.19 Å and 6 Cu at 2.69 Å [CrS₄ tetrahedron]", "Ge": "4 S at 2.25 Å [GeS₄ tetrahedron]", "S1": "1 Cr at 2.19 Å and 4 Cu (3 at 2.28 and 1 at 2.34 Å)", "S2": "1 Ge at 2.25 Å and 3 Cu (1 at 2.26, 1 at 2.27 and 1 at 2.29 Å)"}, "shortest_distances_of_other_pairs_Å": {"Cu–Cu": 3.67, "Cu–Ge": 3.67}, "lowest_mixture_of_other_formulas": [{"formula": "Cu3GeS4", "space_group": "I-42m", "share_of_atoms": 0.727, "formation_energy_eV_per_atom": -0.429, "structure_is_from": "Alexandria"}, {"formula": "Cu3S2", "space_group": "P-42_1m", "share_of_atoms": 0.151, "formation_energy_eV_per_atom": -0.267, "structure_is_by_analogy": true}, {"formula": "CuCr2S4", "space_group": "Fd-3m", "share_of_atoms": 0.106, "formation_energy_eV_per_atom": -0.89, "structure_is_from": "the Materials Project"}, {"formula": "Cu", "share_of_atoms": 0.015}], "energy_above_that_mixture_meV_per_atom": 1}, "measured": ["Measured at an unlisted temperature: a = 10.552 Å (Kumar et al., Advanced Energy Materials, 2018; COD 1568388). The relaxed volume is 1.3% smaller. In the measured cell, the relaxed fractional coordinates put every atom within 0.04 Å of its measured place.", "Measured: volume 17.80 Å³/atom (293 K, diffraction)."], "structure": {"cell": {"a": 10.505}, "sites": [["Cu", "6c", 0.25, 0.5, 0], ["Cu", "8e", 0.251, 0.251, 0.251], ["Cu", "12f", 0.2557, 0, 0], ["Cr", "2a", 0, 0, 0], ["Ge", "6d", 0.25, 0, 0.5], ["S", "8e", 0.3795, 0.3795, 0.3795], ["S", "24i", 0.1226, 0.3734, 0.6287]], "relaxed_in": "r²SCAN", "before_relaxation": {"source": "a measured one from the Crystallography Open Database", "space_group": "P-43n", "cell": {"a": 10.552}, "sites": [["Cu", "6c", 0.25, 0.5, 0], ["Cu", "8e", 0.2492, 0.2492, 0.2492], ["Cu", "12f", 0.2567, 0, 0], ["Cr", "2a", 0, 0, 0], ["Ge", "6d", 0.25, 0, 0.5], ["S", "8e", 0.3786, 0.3786, 0.3786], ["S", "24i", 0.1208, 0.3745, 0.6304]]}}, "notes_on_the_results": {"notes": ["Through its 4 S, Cu1 shares corners with 8 Cu (Cu–S–Cu 107 to 110°) and 4 Ge. Through its 4 S, Cu2 shares corners with 9 Cu (Cu–S–Cu 106 to 110°), 1 Cr and 3 Ge. Through its 4 S, Cu3 shares an edge with 1 Cr, and corners with 10 Cu (Cu–S–Cu 106 to 112°) and 2 Ge. Through its 4 S, Cr shares edges with 6 Cu, and corners with 4 Cu. Through its 4 S, Ge shares corners with 12 Cu.", "The formation energy is relative to fcc Cu, antiferromagnetic bcc Cr, diamond Ge and orthorhombic S₈.", "The relaxed crystal is itself among the listed phases, and the Materials Project or the COD lists a sample in its space group.", "The magnetic order is undecided, since the lowest states are too close to rank with confidence."]}, "run_times": {"relaxation_and_ground_state": ["The learned potential PET-OMat, first guess at the structure, which DFT may not use (66 atoms): 9 s on 4 vCPUs (Intel Xeon).", "r²SCAN single point, 20 runs: from 20 s (66 atoms, 32 k-points, light settings) to 14 min (132 atoms, 54 k-points, spin-polarised) on 16 vCPUs (AMD EPYC), summing to 38 min.", "r²SCAN relaxation, 7 runs: from 34 s (66 atoms, 32 k-points, 4 steps) to 7.7 min (132 atoms, 16 k-points, spin-polarised, 6 steps) on 16 vCPUs (AMD EPYC), summing to 21 min.", "r²SCAN single point with band energies, 4 runs (66 atoms, 5×5×5 k-mesh, spin-polarised): from 2.5 min (bands at 19 k-points) to 4.5 min (bands at 34 k-points) on 16 vCPUs (AMD EPYC), summing to 13 min.", "Together these used 19 vCPU-hours."]}}